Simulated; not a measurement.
{"material": "amorphous As₂₆Ge₂₆Ga₁₇Se₃₁", "family": "selector and phase-change alloys", "design": {"base": "As", "second": "Se", "second_percent": 31, "third": "Ga", "third_percent": 17, "fourth": "Ge", "fourth_percent": 26}, "nominal_atomic_percent": {"As": 26.0, "Ga": 17.0, "Ge": 26.0, "Se": 31.0}, "method": "One cell of this glass, which learned potentials quenched from the melt and DFT then relaxed. One cell's values scatter about the glass's. The melts were cooled under a load, which was chosen to bring six trial glasses near their measured densities. So fast a quench leaves more disorder than a real glass has, and the composition may really crystallise or unmix. VASP then calculated the cells in r²SCAN+rVV10 at one k-point, without spin. A cell counts as relaxed if no force is over 0.15 eV/Å. A learned potential proposes how the ions follow a strain or a field, and directions in which it slides are pinned. That can leave one cell's modulus a fifth too high. The moduli are Voigt's averages, an upper bound. Neighbours are counted within 0.4 Å of the sum of their covalent radii but not across four-membered rings, and their means are over the atoms. The mean bond length averages each kind of bond's median. The formation energy is from the elements' crystals and molecules, whose runs had their own cutoff and k-meshes, with no correction. The electrons' responses are plain r²SCAN's. The spectrum is of independent electrons on a finer mesh, with the empty bands raised by HSE06's shift. Tauc's line is fitted where α is 100,000 to 400,000 per cm. The index is at 1550 nm, from that spectrum alone. The index leaves out the defects' absorption, below the Tauc gap or under 0.25 eV in r²SCAN. A nearly gapless cell's index can be a fifth from the others'.", "check_against_measurements": {"summary": "Against measurements on chalcogenide films and glasses, this method's mean error, and its root-mean-square error in a change, were: density 3% low and 4% (32 cases, and 1 with no value); Young's modulus 14% low and 20% (32 cases); index 7% high and 11% (18 cases); dielectric constant κ 4% high and 24% (8 cases, and 2 with no value); Tauc gap 22% low and 29% (27 cases). Over amorphous materials of all sorts, they were 1% high and 2% for 50 bond lengths, and 1% high and 13% for 53 coordination numbers. Between like materials the Tauc gap did no better than predicting no change. There were too few cases to judge dielectric constant κ. No formation energy or thermal conductivity was compared.", "properties": {"density": {"bar": "met", "least_change_taken_as_resolved": "10%"}, "Young's modulus": {"bar": "missed, with an error in a change of 20%, against a bar of 13% and 44% for predicting no change", "least_change_taken_as_resolved": "22%"}, "refractive index": {"bar": "missed, with an error in a change of 11%, against a bar of 3.5% and 22% for predicting no change", "least_change_taken_as_resolved": "13%"}, "mean bond length": {"bar": "missed, with an error in a change of 2.7% among films, against a bar of 2% and 22% for predicting no change", "least_change_taken_as_resolved": "4%"}, "mean coordination number": {"bar": "missed, with an error in a change of 13% (15% among films), against a bar of 10% and 69% for predicting no change", "least_change_taken_as_resolved": "17%"}}, "failed": {"Tauc gap, between like materials": "an error in a change of 29%, against a bar of 9% and 24% for predicting no change"}}, "atoms_in_the_cell": {"As": 25, "Ga": 17, "Ge": 25, "Se": 30}, "density_g_per_cm3": 4.843, "youngs_modulus_gpa": 42.102, "mean_coordination": 3.361, "mean_bond_length_angstrom": 2.483, "formation_energy_ev_per_atom": -0.166, "refractive_index": 3.982, "tauc_gap_ev": 0.94, "bulk_modulus_gpa": 31.961, "shear_modulus_gpa": 16.44, "hse06_gap_between_levels_at_gamma_ev": 0.623, "failures": ["It gave no response to a field. Its ε∞ was very uneven or far too large, as a level in the gap can make it, and is left out."], "structure_from_the_learned_potential": {"cubic_cell_side_angstrom": 13.523, "positions_angstrom": {"As": [[6.402, 0.216, 7.693], [1.137, 13.487, 5.279], [11.459, 2.858, 5.356], [0.379, 11.123, 0.442], [4.877, 0.103, 10.912], [9.347, 7.213, 6.725], [7.136, 13.428, 10.06], [6.603, 10.24, 7.265], [2.544, 10.578, 7.312], [1.673, 4.071, 4.558], [5.64, 9.878, 9.457], [11.749, 3.224, 10.52], [8.326, 6.634, 11.391], [7.877, 10.372, 4.703], [12.468, 0.8, 2.173], [6.619, 9.255, 2.966], [4.556, 10.758, 5.831], [1.766, 11.395, 4.157], [9.944, 11.169, 1.715], [4.444, 2.525, 10.249], [5.145, 3.504, 6.081], [2.146, 13.017, 7.511], [4.485, 2.636, 0.38], [4.703, 1.476, 4.725], [6.017, 3.177, 12.011]], "Ga": [[12.077, 4.073, 12.786], [5.961, 4.872, 3.046], [0.165, 4.734, 2.664], [4.748, 7.592, 9.743], [2.361, 1.745, 4.084], [1.407, 9.177, 10.445], [0.875, 11.983, 11.663], [8.52, 1.305, 6.804], [8.895, 12.357, 13.432], [10.71, 12.522, 5.375], [2.074, 2.142, 13.471], [1.817, 5.499, 8.436], [1.124, 8.746, 0.822], [8.81, 8.812, 1.945], [9.183, 5.22, 13.252], [0.533, 2.709, 9.998], [2.897, 7.076, 2.888]], "Ge": [[12.27, 11.864, 2.148], [11.01, 4.515, 8.447], [4.349, 13.182, 6.391], [6.122, 5.633, 12.295], [3.832, 11.527, 9.359], [1.401, 1.042, 1.954], [2.078, 12.281, 1.855], [11.809, 7.509, 11.709], [5.197, 0.38, 13.429], [6.929, 0.191, 3.202], [8.746, 8.65, 12.963], [10.37, 6.528, 9.858], [13.509, 3.763, 6.253], [12.347, 0.632, 4.618], [7.658, 11.02, 10.276], [10.258, 11.179, 9.848], [3.221, 5.187, 6.222], [6.941, 7.815, 6.679], [9.548, 1.975, 11.248], [9.839, 8.922, 5.055], [13.158, 10.076, 3.66], [5.933, 2.553, 8.268], [7.403, 4.276, 4.974], [8.957, 12.258, 3.662], [6.123, 7.198, 4.377]], "Se": [[1.212, 2.359, 7.711], [13.091, 5.83, 7.446], [10.399, 7.588, 3.203], [8.334, 1.972, 4.429], [1.832, 4.621, 10.618], [11.451, 4.141, 3.329], [3.387, 8.926, 1.501], [4.405, 7.176, 12.071], [0.465, 7.142, 2.724], [10.229, 13.38, 7.581], [10.23, 8.51, 8.573], [7.237, 10.629, 12.667], [0.743, 4.234, 0.275], [11.748, 10.316, 5.77], [10.805, 9.69, 12.084], [0.708, 7.573, 12.157], [10.462, 13.119, 11.754], [8.22, 3.258, 8.241], [13.399, 10.895, 9.772], [3.703, 7.438, 5.192], [2.522, 7.855, 8.734], [11.345, 6.319, 0.245], [5.998, 6.208, 8.26], [7.516, 0.694, 0.673], [7.171, 5.822, 0.997], [10.053, 2.981, 0.133], [3.731, 4.977, 2.177], [3.004, 10.649, 11.553], [4.407, 12.05, 1.214], [1.493, 0.867, 11.396]]}}, "structure_relaxed_by_dft": {"cubic_cell_side_angstrom": 13.542, "positions_angstrom": {"As": [[6.515, 0.26, 7.688], [1.123, 0.01, 5.367], [11.485, 2.862, 5.382], [0.371, 11.09, 0.488], [4.893, 13.484, 10.926], [9.388, 7.235, 6.806], [7.149, 13.431, 10.042], [6.635, 10.224, 7.264], [2.604, 10.649, 7.202], [1.689, 4.07, 4.556], [5.605, 9.95, 9.458], [11.743, 3.271, 10.54], [8.343, 6.818, 11.271], [7.877, 10.349, 4.739], [12.443, 0.77, 2.187], [6.668, 9.282, 2.929], [4.661, 10.782, 5.774], [1.748, 11.412, 4.304], [9.945, 11.235, 1.787], [4.348, 2.316, 10.228], [5.13, 3.482, 6.014], [2.304, 13.086, 7.569], [4.362, 2.45, 0.427], [4.729, 1.474, 4.638], [5.801, 3.003, 12.094]], "Ga": [[12.02, 4.083, 12.823], [6.069, 4.915, 2.931], [0.157, 4.707, 2.666], [4.701, 7.66, 9.754], [2.338, 1.727, 4.063], [1.4, 9.214, 10.434], [0.84, 11.995, 11.729], [8.634, 1.364, 6.888], [8.872, 12.481, 0.015], [10.767, 12.556, 5.499], [1.987, 2.041, 13.491], [1.844, 5.568, 8.405], [1.154, 8.705, 0.784], [8.858, 8.859, 1.858], [9.073, 5.386, 13.175], [0.497, 2.733, 9.984], [2.941, 7.016, 2.828]], "Ge": [[12.287, 11.842, 2.216], [11.011, 4.619, 8.508], [4.488, 13.194, 6.357], [6.069, 5.484, 11.922], [3.777, 11.58, 9.393], [1.368, 0.941, 1.957], [2.114, 12.192, 1.923], [11.856, 7.597, 11.735], [5.198, 0.212, 13.51], [6.932, 0.064, 3.34], [8.849, 8.767, 12.913], [10.42, 6.635, 9.92], [0.001, 3.748, 6.253], [12.359, 0.634, 4.643], [7.706, 11.014, 10.258], [10.386, 11.273, 10.019], [3.252, 5.196, 6.22], [6.949, 7.8, 6.69], [9.474, 2.039, 11.196], [9.867, 8.932, 5.086], [13.178, 10.072, 3.755], [5.926, 2.593, 8.278], [7.4, 4.226, 4.945], [9.027, 12.248, 3.794], [6.199, 7.199, 4.323]], "Se": [[1.112, 2.258, 7.72], [13.105, 5.818, 7.424], [10.475, 7.702, 3.185], [8.33, 1.915, 4.5], [1.86, 4.623, 10.566], [11.458, 4.166, 3.37], [3.416, 8.871, 1.443], [4.358, 7.155, 12.028], [0.488, 7.132, 2.697], [10.358, 13.484, 7.707], [10.342, 8.595, 8.542], [7.3, 10.725, 12.684], [0.708, 4.172, 0.26], [11.788, 10.329, 5.87], [10.991, 9.827, 12.241], [0.715, 7.571, 12.132], [10.45, 13.226, 11.837], [8.254, 3.352, 8.256], [13.449, 10.981, 9.736], [3.766, 7.418, 5.138], [2.475, 7.926, 8.674], [11.326, 6.33, 0.201], [5.932, 6.242, 8.244], [7.487, 0.74, 0.959], [6.993, 5.862, 0.776], [9.884, 3.099, 0.032], [3.758, 4.885, 2.232], [2.973, 10.686, 11.591], [4.408, 11.908, 1.315], [1.436, 0.838, 11.394]]}}, "run_times": ["melt and quench on a learned NEP in LAMMPS, and an anneal on PET-MAD-S 1.6, 6 runs (97 to 103 atoms): 953 to 1,318 s each on 4 vCPUs (AMD EPYC).", "r²SCAN+rVV10 relaxation in VASP, 6 runs (97 to 103 atoms): 324 to 533 s each on 16 vCPUs (AMD EPYC, Intel Xeon).", "r²SCAN response to a field in VASP, 4 runs (97 to 103 atoms): 1,578 to 2,501 s each on 16 vCPUs (AMD EPYC).", "r²SCAN+rVV10 force constants in VASP, 4 runs (97 to 103 atoms): 523 to 663 s each on 16 vCPUs (AMD EPYC).", "r²SCAN+rVV10 elastic constants in VASP, 6 runs (97 to 103 atoms): 667 to 1,186 s each on 16 vCPUs (AMD EPYC, Intel Xeon).", "HSE06 levels in VASP, 4 runs (97 to 103 atoms): 158 to 192 s each on 16 vCPUs (AMD EPYC, Intel Xeon).", "r²SCAN optical spectrum in VASP, 4 runs (97 to 103 atoms): 503 to 621 s each on 16 vCPUs (AMD EPYC)."]}